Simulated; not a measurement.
{"formula": "Ca2Zn5Si", "space_group": "Cmcm", "property": "electric field gradients and quadrupole couplings", "method": {"name": "r²SCAN", "program": "dft", "known_error": "In our tests on 74 crystals, 83 quadrupole couplings of various elements lay typically 10% from the measured ones, and within 25% four times in five, though small ones can be far off."}, "notes": ["The gradients are for atoms at rest. Vzz is the tensor's principal value of largest size. A coupling is the size of eQVzz/h, for the isotope's tabulated quadrupole moment Q (Stone, IAEA, INDC(NDS)-0833, 2021). A site's number counts its element's sites in the structure's order."], "caution": "Some of these results are doubtful; see the notes after them.", "structure": {"cell": {"a": 4.382, "b": 15.732, "c": 8.804}, "sites": [["Ca", "4a", 0, 0, 0], ["Ca", "4c", 0, 0.199, 0.25], ["Zn", "4c", 0, 0.4029, 0.25], ["Zn", "8f", 0, 0.1862, 0.6085], ["Zn", "8f", 0, 0.3506, 0.5223], ["Si", "4c", 0, 0.5583, 0.25]], "relaxed_in": "r²SCAN", "starting_structure": "a calculated one from the Alexandria database"}, "values": {"sites": {"Ca1": {"Vzz_1e21_V_per_m2": -1.63, "asymmetry": 0.34, "isotope": "43Ca", "quadrupole_coupling_size_MHz": 1.61, "highest_NQR_line_MHz": 0.341}, "Ca2": {"Vzz_1e21_V_per_m2": -1.04, "asymmetry": 0.08, "isotope": "43Ca", "quadrupole_coupling_size_MHz": 1.02, "highest_NQR_line_MHz": 0.219}, "Zn1": {"Vzz_1e21_V_per_m2": 3.56, "asymmetry": 0.34, "Vzz_axis": "along a", "isotope": "67Zn", "quadrupole_coupling_size_MHz": 10.5, "highest_NQR_line_MHz": 3.09}, "Zn2": {"Vzz_1e21_V_per_m2": 3.05, "asymmetry": 0.45, "Vzz_axis": "towards a neighbouring Zn", "isotope": "67Zn", "quadrupole_coupling_size_MHz": 8.99, "highest_NQR_line_MHz": 2.6}, "Zn3": {"Vzz_1e21_V_per_m2": 3.84, "asymmetry": 0.34, "Vzz_axis": "towards a neighbouring Zn", "isotope": "67Zn", "quadrupole_coupling_size_MHz": 11.3, "highest_NQR_line_MHz": 3.32}, "Si": {"Vzz_1e21_V_per_m2": -1.3, "asymmetry": 0.51}}}, "ground_state": {"method": "r²SCAN", "program": "dft", "energy_above_hull_meV_per_atom": 43, "magnetic_order": "none"}, "notes_on_the_results": {"notes": ["At Ca1, Ca2 and Si, a coarser mesh of k-points may change the gradient by up to a quarter, or by 0.04 × 10²¹ V/m² where it is small."]}, "run_times": {"this_property": ["r²SCAN single point with electric field gradients, 2 runs (16 atoms): 17 s (288 k-points) and 27 s (600 k-points) on 16 vCPUs (AMD EPYC)."]}}